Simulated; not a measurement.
{"formula": "LaPtIn", "space_group": "P-62m", "property": "pair of antisites", "of": {"defect": "In and Pt on each other's sites", "charge": 0}, "method": {"name": "r²SCAN supercell, relaxed in a fixed cell", "program": "dft", "known_error": "It wasn't checked against measurement; in our tests larger cells changed it by up to 0.52 eV, and may change it by more where the two atoms aren't neighbours or leave their sites."}, "notes": ["Two nearby atoms of unlike elements, from among In, La and Pt, were exchanged in a supercell of 54 atoms that repeats every 11.3 Å, and all atoms were relaxed in the fixed cell.", "An element's sites are numbered in the order in which the structure lists them.", "The values leave out spin–orbit coupling."], "caution": "The crystal's structure or ground state is in some doubt; see the notes after the results.", "structure": {"cell": {"a": 7.774, "c": 4.129}, "sites": [["La", "3f", 0.4135, 0, 0], ["Pt", "1a", 0, 0, 0], ["Pt", "2d", "1/3", "2/3", 0.5], ["In", "3g", 0.7535, 0, 0.5]], "relaxed_in": "r²SCAN", "starting_structure": "a calculated one from the Materials Project"}, "values": {"energy_to_exchange_two_nearby_atoms_eV": 1.6}, "ground_state": {"method": "r²SCAN", "program": "dft", "energy_above_hull_meV_per_atom": 0, "magnetic_order": "none"}, "notes_on_the_results": {"notes": ["The cheapest pair that stays exchanged is In–Pt1 (2.82 Å), whose exchange takes 1.60 eV.", "The mean distance to the atoms that were nearest to each site goes from 2.90 to 2.97 Å with Pt on In's site (3 Pt and 1 In, which end at 2.85 to 3.04 Å) and from 2.82 to 2.94 Å with In on Pt1's site (1 Pt and 5 In, which end at 2.85 to 3.02 Å).", "A learned potential (PET-OMat) gave DFT its first guesses, and found no other low minimum by pushing the atoms around this pair, leaving aside any in which it goes back. Also relaxed: In–Pt2 (2.99 Å), 0.07 eV higher; In–La (3.35 Å), 0.44 eV higher; In–La (3.48 Å), 0.62 eV higher; La–Pt2 (5.89 Å), 3.53 eV higher; La–Pt1 (4.56 Å) from a pushed guess, 3.66 eV higher; La–Pt1 (4.56 Å) from its first guess, 3.71 eV higher; La–Pt1 (5.23 Å), 4.26 eV higher; La–Pt2 (6.62 Å), 4.98 eV higher; La–Pt2 (6.72 Å), 5.03 eV higher. Part of that comparison is only on the relaxation's coarser k-points. La–Pt1 (3.21 Å) and La–Pt2 (3.12 Å) don't count, since on relaxing one of the two atoms goes back to its own site.", "The remaining notes are on the crystal's structure and ground state.", "Learned potentials relaxed some other structures of this formula and put them higher, and DFT didn't calculate them, so one may still be lower."]}, "run_times": {"this_property": ["The learned potential PET-OMat, relaxations of a supercell with an antisite pair, 2 runs (54 atoms): 54 s (6 defect positions) and 54 s (5 defect positions) on 16 vCPUs (AMD EPYC).", "r²SCAN relaxation in a fixed cell, 14 runs (54 atoms, 3×3×3 k-mesh): from 78 s (4 steps) to 8.3 min (19 steps) on 16 vCPUs, summing to 52 min.", "r²SCAN single point, 28 runs (54 atoms): from 2.0 min (3×3×3 k-mesh, spin-polarised) to 6.5 min (5×5×5 k-mesh) on 16 vCPUs (AMD EPYC), summing to 1.7 h.", "r²SCAN single point, 2 runs (9 atoms): 18 s (162 k-points) and 37 s (750 k-points) on 4 vCPUs (AMD EPYC).", "Together these used 41 vCPU-hours.", "Its runs, timed or not, include those on the perfect crystal."]}}